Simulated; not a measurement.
{"formula": "CaMg5Bi4", "space_group": "P-3m1", "property": "dielectric response", "method": {"name": "r²SCAN perturbation theory for the field, and r²SCAN+rVV10 finite displacements for the vibrations, at 0 K", "program": "our DFT code", "known_error": "In our tests against measurements, in r²SCAN, electronic permittivities of main-group and closed-shell compounds were typically 4% too high (65 crystals), and static ones from 20 to 40 were 16% off (20, mostly measured at room temperature)."}, "notes": ["In our tests on crystals that have gaps under 1.5 eV and no Pb or Bi, the electronic permittivity was up to 40% off.", "The indices and the reflectance, at normal incidence, hold well below the gap and above the vibrations, and the polarisability is by Clausius and Mossotti's relation. A single permittivity is a mean over directions, and the single index and the reflectance follow from the mean electronic permittivity. The principal indices are listed lowest first, and the birefringence is their spread.", "Tensors have x along a and y in the plane of a and b, and a Born tensor is that of the atom at its site's listed position, with a row for each direction of the field. An element's sites are numbered in the structure's order.", "The listed frequencies are harmonic, at Γ and transverse, with each degenerate set given once. Stability away from Γ wasn't calculated.", "The remaining notes are on the crystal's structure and ground state.", "Without spin–orbit coupling, the gap in r²SCAN+rVV10 of a compound of Pb, Bi or Po can be far wider than the real one, as it is in PbTe and Bi₂Te₃.", "With spin–orbit coupling a gap in r²SCAN+rVV10 is usually too narrow, so it needn't be nearer the real one than the gap without."], "caution": "Some of these results are doubtful; see the notes after them.", "values": {"static_permittivity": 22.8, "electronic_permittivity": 12.5, "ionic_permittivity": 10.2, "refractive_index": 3.54, "principal_refractive_indices": [3.486, 3.486, 3.643], "birefringence": 0.157, "reflectance_below_the_gap": 0.313, "electronic_polarisability_Å3_per_formula_unit": 54.3, "static_permittivity_tensor": [[22.7, 0, 0], [0, 22.7, 0], [0, 0, 22.9]], "electronic_permittivity_tensor": [[12.2, 0, 0], [0, 12.2, 0], [0, 0, 13.3]], "born_charges_e": [{"site": "Ca", "mean": 2.67, "tensor": [[2.39, 0, 0], [0, 2.39, 0], [0, 0, 3.23]]}, {"site": "Mg1", "mean": 3.11, "tensor": [[3.3, 0, 0], [0, 3.3, 0], [0, 0, 2.72]]}, {"site": "Mg2", "mean": 1.63, "tensor": [[1.64, 0, 0], [0, 1.64, 0], [0, 0, 1.62]]}, {"site": "Mg3", "mean": 1.86, "tensor": [[1.92, 0, 0], [0, 1.92, 0], [0, 0, 1.73]]}, {"site": "Bi1", "mean": -3.23, "tensor": [[-3.42, 0, 0], [0, -3.42, 0], [0, 0, -2.85]]}, {"site": "Bi2", "mean": -3.15, "tensor": [[-2.98, 0, 0], [0, -2.98, 0], [0, 0, -3.48]]}], "infrared_active_frequencies_cm-1": [41, 75, 122, 139, 145, 181, 202, 222, 228, 242], "permittivity_that_each_adds": [0.37, 0.01, 4.22, 0.63, 3.14, 0.01, 1.73, 0.0, 0.06, 0.07], "other_optical_frequencies_cm-1": [36, 59, 61, 88, 202, 212, 227, 238], "highest_polar_longitudinal_frequency_cm-1": 245}, "structure": {"cell": {"a": 4.69, "c": 15.036}, "sites": [["Ca", "1a", 0, 0, 0], ["Mg", "1b", 0, 0, 0.5], ["Mg", "2d", "1/3", "2/3", 0.1919], ["Mg", "2d", "1/3", "2/3", 0.6795], ["Bi", "2d", "1/3", "2/3", 0.3911], ["Bi", "2d", "1/3", "2/3", 0.8766]], "relaxed_in": "r²SCAN+rVV10", "starting_structure": "a calculated one, made by putting other elements into a structure from the Materials Project or the Crystallography Open Database and relaxing it with the learned potential PET-OMat"}, "ground_state": {"method": "r²SCAN+rVV10", "program": "our DFT code", "energy_above_hull_meV_per_atom": 1, "magnetic_order": "none"}, "repeats": [{"of": "the dielectric response", "report": ["The electronic permittivity wasn't repeated. In r²SCAN+rVV10 the least direct gap is only 0.73 eV, and under 1 eV VASP's response needs more k-points than we give it time for. The repeat of the ions' part gave nothing.", "The Born charges weren't repeated either, so only the lowest and highest transverse frequencies count as repeated.", "VASP calculated the vibrations at Γ from displacements in r²SCAN+rVV10, for the crystal as our DFT code relaxed it.", "Optical vibrations at Γ run from 36 to 242 cm⁻¹, and number 27. The lowest one's kinetic energy is 91% Bi, and the highest one's 89% Mg. In a polar crystal these are the transverse frequencies."], "run_times": {"this_calculation": ["Our DFT code, r²SCAN+rVV10 finite-difference Γ-point phonons with their ground state (10 atoms, 676 k-points): 5.5 min on 16 vCPUs (Intel Xeon)."]}}], "notes_on_the_results": {"notes": ["The least direct gap is only 0.73 eV in r²SCAN+rVV10, whose gaps are usually too narrow, and spin–orbit coupling is left out, so the electronic permittivity and the figures that follow from it may be far off.", "Of the 10.2 that the ions add to the mean permittivity, 4.22 comes from the vibration at 122 cm⁻¹ (kinetic energy 90% Mg), 3.14 from that at 145 cm⁻¹ (50% Mg, 35% Ca and 14% Bi) and 1.73 from that at 202 cm⁻¹ (90% Mg). The lowest vibration that adds 0.1 or more is at 41 cm⁻¹ (83% Bi and 12% Mg), and adds 0.37. The polar vibrations' mean frequency, weighted by what each adds and taken over inverse squares, is 119 cm⁻¹.", "The lowest optical vibration's kinetic energy is 91% Bi, and the highest one's 89% Mg.", "Spin–orbit coupling closes the gap in r²SCAN+rVV10, so these values, which leave it out, may be far off.", "The structure's symmetry forbids piezoelectricity."]}, "run_times": {"this_property": ["Our DFT code, r²SCAN+rVV10 finite-difference Γ-point phonons with their ground state (10 atoms, 192 k-points): 2.1 min on 16 vCPUs (Intel Xeon).", "Our DFT code, r²SCAN DFPT permittivity and Born charges with their ground state (10 atoms, 192 k-points, 720-point k-mesh for the density and further k-points of its own for the field's response): 2.1 min on 16 vCPUs (AMD EPYC).", "Together these used 67 vCPU-minutes."]}}